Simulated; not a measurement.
{"formula": "Sc3AuZn8", "space_group": "R3m", "property": "optical response and colour of a metal", "method": {"name": "r²SCAN", "program": "dft", "known_error": "In our tests on 21 metals, its reflectance near 633 nm missed the measured one by 4 percentage points in the median, but by 19 to 28 in copper, TiN and AuAl₂, and in an earlier test by 38 in VN."}, "notes": ["The spectrum is that of independent particles, without local fields or spin–orbit coupling. The free electrons' damping isn't calculated, but taken as 0.1 eV. The transitions between bands are smeared by 0.1 eV, and their lifetimes, which would smooth peaks and dips, are left out.", "A reflectance is a flat surface's at normal incidence, and the colour is that of its mirror reflection in daylight. They and ε are means over polarisations. The film is free-standing and has that mean ε, and the sunlight is AM1.5G. The sphere is far smaller than the wavelength, and a value for a range is a mean over photon energy.", "The lowest plasmon is taken as the first energy at which ε₁ rises through zero with an ε₂ under 2, or under 5 if that zero is sharp. The strongest peak of energy loss can lie far higher. Over 8 eV ε₁ often grazes zero, so the plasmon can be many eV wide, and another zero could have counted. Its energy hasn't been tested against measurement."], "values": {"unscreened_plasma_energy_of_free_electrons_eV": 2.98, "least_unscreened_plasma_energy_over_polarisations_eV": 2.7, "polarisation_of_plasmon_and_onset": "across c", "lowest_plasmon_eV": 13.3, "interband_onset_eV": null, "reflectance_percent": {"450 nm": 53, "550 nm": 57, "633 nm": 62, "650 nm": 63}, "permittivity_at_633_nm": {"ε1": -7.7, "ε2": 20}, "interband_ε2": {"0.5 eV": 98, "0.75 eV": 69, "1 eV": 52, "1.25 eV": 37, "1.5 eV": 28, "2 eV": 19, "3 eV": 11, "5 eV": 12}, "plasmonic_quality_−ε1/ε2_at_633_nm": 0.39, "colour_CIELAB": {"L*": 80, "a*": 4, "b*": 4, "C*": 6}, "sunlight_absorbed_by_an_opaque_piece_percent": 37, "daylight_through_a_10_nm_film_percent": 27, "width_of_hyperbolic_range_eV": 0.0, "absorption_of_a_small_sphere_in_water_um2_per_um3": {"400 to 700 nm": 18, "700 to 1350 nm": 4.3}, "mean_interband_ε2_from_800_to_2500_nm": 53}, "structure": {"cell": {"a": 5.126, "c": 25.334}, "sites": [["Sc", "3a", 0, 0, 0], ["Sc", "3a", 0, 0, 0.1257], ["Sc", "3a", 0, 0, 0.5068], ["Au", "3a", 0, 0, 0.6269], ["Zn", "3a", 0, 0, 0.3144], ["Zn", "3a", 0, 0, 0.8152], ["Zn", "9b", 0.1656, 0.8344, 0.3982], ["Zn", "9b", 0.1665, 0.8335, 0.8976]], "relaxed_in": "r²SCAN", "starting_structure": "a calculated one from the Alexandria database"}, "ground_state": {"method": "r²SCAN", "program": "dft", "energy_above_hull_meV_per_atom": 49, "magnetic_order": "none"}, "notes_on_the_results": {"notes": ["The free electrons' plasma energy is 2.98 eV (3.1 across c and 2.7 along c). The plasmon is given for light polarised across c, where the crystal conducts best. With the transitions between bands, the lowest plasmon lies at 13.30 eV, where that polarisation's ε₁ rises through zero and ε₂, with the free electrons' part, is 0.73.", "Up to 8 eV, the mean ε₂ of the transitions between bands has a local peak of 13 at 4.8 eV. For light polarised across c, the ε₂ of the transitions between bands is already over 1 at 0.3 eV, the lowest energy that is looked at, so no onset is given. A clear window, in which it stays under 1 just above the plasmon, is looked for only where the plasmon lies under 5 eV.", "At 633 nm, depending on the polarisation, it reflects 63% across c and 61% along c, a contrast of 2 points.", "The absorption of a small sphere of it in water has no strong, clear peak between 0.5 and 5 eV, but rises to 44 μm² per μm³ by 5 eV. The sphere's plasmon needs ε₁ near −3.5 and a small ε₂.", "From 3.12 eV to 4.39 eV, ε₁ is negative for one polarisation and positive for another, and that is the widest of several such stretches. But to count as hyperbolic it has to be larger in size than ε₂ in both, and no such range is 0.05 eV wide. Within that stretch it comes nearest at 3.58 eV, where ε is −1.7 + 9.9i across c and 1.7 + 10i along c."]}, "run_times": {"this_property": ["r²SCAN single point with independent-particle optics (12 atoms, 338 k-points, 169-point k-mesh for the optics, 149 bands, k·p interpolation between the k-points): 91 s on 4 vCPUs (AMD EPYC)."]}}